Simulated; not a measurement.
{"material": "P6₃/mmc Re(10-10) on I4/m Nb₅Se₄(110)", "family": "joints between two conductors", "design": {"substrate": "Nb5Se4", "film": "Re", "fit": 1}, "method": "One abrupt interface between two stoichiometric slabs in vacuum, at 0 K, with the film strained to the substrate. Indices are on the axes of each space group's standard setting. Each crystal was relaxed beforehand in r²SCAN+rVV10 in VASP. The learned potential PET-MAD ranked its faces and endings, and with D3 chose the arrangement, and but for magnetic metals and some other magnets set the film's thinning and inner displacements and each slab's far face, which DFT holds as they are. r²SCAN+rVV10 in our DFT code (PAW, 480 eV, dipole correction) relaxed up to 6 Å on each side of the interface, and the same atoms of each slab alone, for up to three pairs of endings. The values are those of the pair with the highest work of separation less the cost of its two cuts, which is the potential's less what the bare slabs gain in DFT.", "check_against_measurements": {"summary": "The works were compared with published values for 30 pairs. The 6 pairs of solid elements, whose values rest on estimated surface energies, were 0.27 J/m² off (root mean square), but the 24 of a metal on a carbide, nitride or boride, mostly measured as liquid drops and then raised by 28% (the median by which the solid metals' calculated surface energies exceed their liquids' measured surface tensions), were 1.3 J/m² too high on average, and their differences hardly beat predicting none (1.15 against 1.26 J/m²). The work functions of 41 faces, nearly all of elements, were 0.31 eV off, and 0.11 eV too low on average. Works between other compounds, and the distance, are unchecked. About a fifth of the library was added after this comparison: most of its magnets, ordered alloys and semimetals, every crystal of over 24 atoms, and those with Pr, Nd or a noble gas.", "properties": {"work of separation": {"bar": "missed, with an error in a change of 1.18 J/m², against a bar of 0.45 and 1.44 for predicting no change", "least_change_taken_as_resolved": "1.45 J/m²"}, "contact potential": {"bar": "missed, with an error in a change of 0.41 eV, against a bar of 0.30 and 0.82 for predicting no change", "least_change_taken_as_resolved": "0.45 eV"}}}, "warnings": ["Nothing tests how far the two crystals would react in time, or whether this interface could be grown. Other faces, endings or oxygen contents can give very different values."], "substrate": {"formula": "Nb5Se4", "space_group": "I4/m", "lattice_lengths_A": [9.904, 9.904, 3.444], "face": "(110)", "cells_in_the_ending": 1, "outer_planes_before_relaxing": "NbSe, Se at 0.8 Å, Nb at 1.9 Å, Nb at 2.4 Å", "on_the_relaxed_bare_face": "each element's outermost atom lies at a depth of 0.0 Å for Se and 0.5 Å for Nb", "bare_work_function_eV": 3.78}, "film": {"formula": "Re", "space_group": "P6_3/mmc", "lattice_lengths_A": [2.751, 2.751, 4.448], "face": "(10-10)", "cells_in_the_ending": 1, "outer_planes_before_relaxing": "Re, Re at 0.8 Å, Re at 2.4 Å", "note": "The lattice lengths are the unstrained crystal's, and the bare levels the strained film's.", "bare_work_function_eV": 4.8}, "fit": "4 cells of Re(10-10) on 2 of Nb₅Se₄(110), with [2-423] along [001], in 48.2 Å² and 76 atoms; the film is strained by +2.1% and −3.5% in the plane and +0.9% along its normal", "values": {"work_of_separation_J_per_m2": 2.47, "shortest_distance_across_A": 2.53, "contact_potential_eV": 1.02}, "standard_errors": {}, "definitions": {"work_of_separation_J_per_m2": "The energy to part the interface into two relaxed slabs, with the film still strained.", "shortest_distance_across_A": "The shortest distance between an atom of the substrate and one of the film.", "contact_potential_eV": "The film's work function less the substrate's, on the bare faces that join."}, "search": ["the learned potential PET-MAD, with D3's dispersion, relaxed 32 placings, and has a work of separation of 2.81 J/m² for this one", "Nb₅Se₄ ends, before relaxing and in one cell of its face, in NbSe, Se at 0.8 Å, Nb at 1.9 Å, Nb at 2.4 Å", "Re ends, before relaxing and in one cell of its face, in Re, Re at 0.8 Å, Re at 2.4 Å"], "other_endings": [], "bonding": "shortest distance across 2.53 Å (Re–Se, the film's atom first); contacts within 1.17 times their covalent radii and 0.7 Å of both atoms' shortest: Re–Se 12.4 per nm² at 2.53–2.95 Å, Re–Nb 16.6 per nm² at 2.60–3.42 Å", "structure": {"cell_A": [[-6.889, 0.0, 0.0], [1.722, -7.003, 0.0], [0.0, 0.0, 38.4]], "symbols": "Se Nb Se Nb Nb Nb Se Nb Se Se Nb Se Nb Nb Nb Se Nb Se Se Nb Se Nb Nb Nb Se Nb Se Se Nb Se Nb Nb Nb Se Nb Se Re Re Re Re Re Re Re Re Re Re Re Re Re Re Re Re Re Re Re Re Re Re Re Re Re Re Re Re Re Re Re Re Re Re Re Re Re Re Re Re", "substrate_atoms": 36, "positions_from_the_learned_potential_A": [[-5.17, -1.49, 7.24], [-5.17, -6.51, 7.67], [0.0, -4.56, 7.94], [0.0, -2.3, 9.18], [-1.72, -0.06, 9.65], [-5.17, -4.76, 10.03], [-5.17, -2.41, 11.23], [0.0, -0.48, 11.85], [-0.0, -5.44, 11.98], [0.0, -1.57, 14.22], [-0.0, -6.52, 14.35], [-5.17, -4.6, 14.94], [-5.15, -2.24, 16.15], [-1.76, -6.97, 16.56], [0.02, -4.7, 16.99], [-0.04, -2.38, 18.24], [-5.29, -0.44, 19.01], [-5.14, -5.2, 18.95], [-1.72, -1.49, 7.24], [-1.72, -6.51, 7.67], [-3.44, -4.56, 7.94], [-3.44, -2.3, 9.18], [-5.17, -0.06, 9.65], [-1.72, -4.76, 10.03], [-1.72, -2.41, 11.23], [-3.44, -0.48, 11.85], [-3.44, -5.44, 11.98], [-3.44, -1.57, 14.22], [-3.44, -6.52, 14.35], [-1.72, -4.6, 14.95], [-1.74, -2.22, 16.13], [-5.13, -6.97, 16.54], [-3.46, -4.67, 16.98], [-3.45, -2.26, 18.21], [-1.56, -0.32, 18.7], [-1.7, -5.38, 18.83], [-2.74, -2.8, 31.16], [-2.53, -0.17, 30.5], [-3.81, -1.93, 28.92], [-1.88, -6.31, 28.09], [-2.74, -2.81, 26.48], [-2.52, -0.18, 25.7], [-3.8, -1.93, 24.09], [-1.89, -6.28, 23.3], [-2.7, -2.78, 21.73], [-2.58, -0.22, 21.03], [-4.89, -1.05, 31.16], [-2.96, -5.43, 30.5], [-5.97, -0.18, 28.92], [-4.03, -4.56, 28.09], [-4.89, -1.05, 26.48], [-2.95, -5.43, 25.69], [-5.98, -0.17, 24.08], [-4.07, -4.56, 23.26], [-4.91, -1.1, 21.73], [-2.91, -5.42, 21.02], [-0.58, -4.55, 31.16], [-0.37, -1.92, 30.5], [-1.66, -3.68, 28.92], [-1.44, -1.06, 28.09], [-0.58, -4.56, 26.48], [-0.37, -1.93, 25.69], [-1.67, -3.68, 24.07], [-1.42, -1.04, 23.27], [-0.54, -4.53, 21.75], [-0.34, -1.96, 20.8], [-5.32, -6.31, 31.16], [-5.11, -3.68, 30.5], [0.49, -5.43, 28.92], [-6.18, -2.81, 28.09], [-5.32, -6.31, 26.48], [-5.11, -3.68, 25.69], [0.49, -5.44, 24.08], [-6.19, -2.8, 23.28], [-5.32, -6.34, 21.64], [-5.05, -3.64, 20.97]], "relaxed_positions_A": [[-5.17, -1.49, 7.24], [-5.17, -6.51, 7.67], [0.0, -4.56, 7.94], [0.0, -2.3, 9.18], [-1.72, -0.06, 9.65], [-5.17, -4.76, 10.03], [-5.17, -2.41, 11.23], [0.0, -0.48, 11.85], [0.0, -5.44, 11.98], [0.0, -1.57, 14.22], [0.0, -6.52, 14.35], [-5.15, -4.57, 14.96], [-5.2, -2.22, 16.16], [-1.73, -6.95, 16.59], [0.09, -4.68, 17.02], [-0.02, -2.42, 18.35], [-5.31, -0.4, 19.05], [-5.09, -5.14, 19.08], [-1.72, -1.49, 7.24], [-1.72, -6.51, 7.67], [-3.44, -4.56, 7.94], [-3.44, -2.3, 9.18], [-5.17, -0.06, 9.65], [-1.72, -4.76, 10.03], [-1.72, -2.41, 11.23], [-3.44, -0.48, 11.85], [-3.44, -5.44, 11.98], [-3.44, -1.57, 14.22], [-3.44, -6.52, 14.35], [-1.7, -4.6, 15.04], [-1.67, -2.19, 16.16], [-5.13, -6.96, 16.56], [-3.51, -4.66, 17.01], [-3.45, -2.2, 18.17], [-1.45, -0.27, 18.82], [-1.68, -5.43, 18.89], [-2.85, -2.8, 31.26], [-2.64, -0.17, 30.6], [-3.93, -1.93, 29.02], [-1.99, -6.31, 28.19], [-2.85, -2.81, 26.58], [-2.64, -0.19, 25.77], [-3.93, -1.94, 24.18], [-2.0, -6.27, 23.4], [-2.8, -2.79, 21.84], [-2.72, -0.27, 21.09], [-5.01, -1.05, 31.26], [-3.07, -5.43, 30.6], [-6.08, -0.18, 29.02], [-4.14, -4.56, 28.19], [-5.0, -1.06, 26.58], [-3.07, -5.43, 25.78], [-6.09, -0.17, 24.18], [-4.18, -4.57, 23.37], [-5.03, -1.1, 21.85], [-3.05, -5.43, 21.07], [-0.7, -4.56, 31.26], [-0.49, -1.93, 30.6], [-1.78, -3.68, 29.02], [-1.56, -1.06, 28.19], [-0.7, -4.56, 26.58], [-0.49, -1.92, 25.77], [-1.8, -3.69, 24.18], [-1.53, -1.03, 23.36], [-0.66, -4.59, 21.84], [-0.46, -1.97, 20.91], [-5.44, -6.31, 31.26], [-5.23, -3.68, 30.6], [0.38, -5.43, 29.02], [-6.3, -2.81, 28.19], [-5.44, -6.31, 26.58], [-5.22, -3.67, 25.78], [0.37, -5.45, 24.19], [-6.32, -2.82, 23.38], [-5.44, -6.37, 21.73], [-5.14, -3.61, 21.09]], "largest_force_eV_per_A": 0.032}, "run_times": ["structure search with the learned potential PET-MAD and D3 (76 atoms): 190 s on 16 vCPUs (Intel Xeon).", "r²SCAN+rVV10 relaxation of a slab in our DFT code, 3 runs (36 to 76 atoms): 35 to 230 s each on 16 vCPUs (AMD EPYC).", "r²SCAN+rVV10 single point of a slab in our DFT code, 3 runs (36 to 76 atoms): 40 to 415 s each on 16 vCPUs (AMD EPYC, Intel Xeon)."]}